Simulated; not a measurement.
{"formula": "Mg2HgZnS4", "space_group": "I-42m", "property": "relaxed structure and formation energy", "method": {"name": "r²SCAN", "program": "dft", "known_error": "On compounds other than oxides and halides in our tests, it missed measured formation enthalpies by 0.06 eV per atom and volumes by 1.6% on average. Its competing phases and elements may have used one too. Put on one zero, their energies agreed within 0.13 meV per atom in nine of ten, but about one magnetic run in fifty ended in another state."}, "notes": ["A learned potential took the relaxation's first steps, and DFT finished it. No distortion of lower symmetry was looked for, except any that an order of spins or orbitals brings, so the crystal may be unstable against one.", "The values with spin–orbit coupling rest on a further run, with no atom moved. All the others leave it out.", "The hull is built from a list of measured and predicted phases of these elements, in the same method. Most of those were relaxed by a learned potential and then loosely by DFT, which in a few left the potential's cell as it was.", "Our list of phases has no other structure of this formula, so none was compared.", "The gap in r²SCAN is typically 20 to 30% too narrow, by our tests."], "structure": {"cell": {"a": 5.691, "c": 11.155}, "sites": [["Mg", "4d", 0, 0.5, 0.25], ["Hg", "2a", 0, 0, 0], ["Zn", "2b", 0, 0, 0.5], ["S", "8i", 0.2326, 0.2326, 0.374]], "relaxed_in": "r²SCAN", "before_relaxation": {"source": "a calculated one from the Alexandria database", "space_group": "I-42m", "cell": {"a": 5.739, "c": 11.249}, "sites": [["Mg", "4d", 0, 0.5, 0.25], ["Hg", "2a", 0, 0, 0], ["Zn", "2b", 0, 0, 0.5], ["S", "8i", 0.2325, 0.2325, 0.3734]]}}, "values": {"formation_energy_eV_per_atom": -1.115, "energy_above_hull_meV_per_atom": 29, "cohesive_energy_eV_per_atom": 3.26, "band_gap_eV": 2.18, "gap_is_direct": true, "least_direct_gap_eV": 2.18, "density_g_per_cm3": 4.07, "volume_Å3_per_atom": 22.58, "magnetic_order": "none", "formation_energy_with_spin_orbit_eV_per_atom": -1.119, "band_gap_with_spin_orbit_eV": 2.17, "least_direct_gap_with_spin_orbit_eV": 2.17, "dimensions_of_bonding": 3, "is_polar": false, "nearest_neighbours_Å": {"Zn–S": 2.34, "Mg–S": 2.45, "Hg–S": 2.57}, "neighbours": {"Mg": "4 S at 2.45 Å [MgS₄ tetrahedron]", "Hg": "4 S at 2.57 Å [HgS₄ tetrahedron, angles 107 to 114°]", "Zn": "4 S at 2.34 Å [ZnS₄ tetrahedron]", "S": "1 Zn at 2.34 Å, 2 Mg at 2.45 Å and 1 Hg at 2.57 Å"}, "shortest_distances_of_other_pairs_Å": {"Mg–Hg": 3.98, "Mg–Zn": 3.98}, "lowest_mixture_of_other_formulas": [{"formula": "MgS", "space_group": "Fm-3m", "share_of_atoms": 0.5, "formation_energy_eV_per_atom": -1.677, "structure_is_from": "the Materials Project"}, {"formula": "HgS", "space_group": "P3_221", "share_of_atoms": 0.25, "formation_energy_eV_per_atom": -0.24, "structure_is_from": "the Materials Project"}, {"formula": "ZnS", "space_group": "F-43m", "share_of_atoms": 0.25, "formation_energy_eV_per_atom": -0.982, "structure_is_from": "the Materials Project"}], "energy_above_that_mixture_meV_per_atom": 29}, "notes_on_the_results": {"notes": ["Through its 4 S, Mg shares corners with 4 Mg (Mg–S–Mg 111°), 4 Hg and 4 Zn. Through its 4 S, Hg shares corners with 8 Mg and 4 Zn. Through its 4 S, Zn shares corners with 8 Mg and 4 Hg.", "The formation energy is relative to hcp Mg, solid Hg, hcp Zn and orthorhombic S₈.", "No moments survive from a start with parallel spins.", "The band gap is direct, at Γ."]}, "run_times": {"relaxation_and_ground_state": ["The learned potential PET-MAD, first guess at the structure, which DFT may not use (8 atoms): 10 s on 4 vCPUs (AMD EPYC).", "r²SCAN single point, 3 runs (8 atoms): from 6 s (32 k-points) to 11 s (75 k-points, spin-polarised) on 4 vCPUs (AMD EPYC), summing to 24 s.", "r²SCAN relaxation (8 atoms, 75 k-points, 4 steps): 11 s on 4 vCPUs (AMD EPYC).", "r²SCAN single point with band energies, 2 runs (8 atoms, 75 k-points): 5 s (bands at 3 k-points) and 12 s (bands at 38 k-points) on 4 vCPUs (AMD EPYC).", "r²SCAN+SOC single point with band energies (8 atoms, 32 k-points, bands at 8 k-points): 17 s on 4 vCPUs (AMD EPYC).", "Together these used 5.3 vCPU-minutes."]}}